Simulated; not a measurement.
{"formula": "MgSeO3", "space_group": "Pnma", "property": "large polarons", "method": {"name": "r²SCAN, by Fröhlich's model and Feynman's solution of it, from the band masses, the Born charges and the vibrations at Γ", "program": "dft", "known_error": "In our tests on six simple semiconductors and halides, the electrons' coupling lay within 20% of the value that follows from measurements in five (listed by Devreese, arXiv:cond-mat/0004497) and was half of it in CuCl (whose measured phonon we took from memory), and holes, edges of d or f bands and compounds of Pb, Bi or Po weren't tested."}, "notes": ["Spin–orbit coupling is left out. Where an edge is made of the levels of Se, other than s levels, it can change that carrier's mass severalfold, and the other values change with the mass.", "Masses are in electron masses, at the polar phonons' energy from each band edge, and α is the Fröhlich coupling. The model leaves out short-range forces, which can trap a carrier whatever its α.", "Here k is in the reciprocal vectors of the cell that is given.", "The remaining notes are on the crystal's structure and ground state.", "A real form can lie above another if it is made at high pressure or temperature. DFT can also misrank two forms, as r²SCAN puts rutile above anatase, and hcp Co above bcc.", "The gap in r²SCAN is typically 20 to 30% too narrow, by our tests."], "caution": "The crystal's structure or ground state is in some doubt; see the notes after the results.", "values": {"electron_frohlich_coupling": 3.31, "electron_polaron_binding_meV": 239, "electron_polaron_mass_m_e": null, "hole_frohlich_coupling": 3.86, "hole_polaron_binding_meV": 282, "hole_polaron_mass_m_e": 7.1, "mean_longitudinal_polar_phonon_meV": 69}, "structure": {"cell": {"a": 5.933, "b": 7.663, "c": 5.004}, "sites": [["Mg", "4a", 0, 0, 0], ["Se", "4c", 0.0224, 0.25, 0.4819], ["O", "4c", 0.0691, 0.25, 0.8208], ["O", "8d", 0.1825, 0.0787, 0.3619]], "relaxed_in": "r²SCAN", "starting_structure": "a calculated one from the Materials Project"}, "ground_state": {"method": "r²SCAN", "program": "dft", "energy_above_hull_meV_per_atom": 37, "magnetic_order": "none"}, "notes_on_the_results": {"notes": ["ε∞ is 3.54 and ε₀ is 9.35, and 1/ε∞ − 1/ε₀, as a mean over directions, is 0.175. The longitudinal polar modes that screen most lie between 41 and 101 meV.", "Electrons, at the zone-boundary point k = (0, 0.5, 0.5): the conductivity mass is 1.5, and α uses ⟨√m⟩² = 1.7, over 2 bands. Summed over the polar modes, α is 3.31, and with a mean phonon of 69 meV the length √(ħ/2mω) is 5.6 Å. The polaron is bound by 239 meV, and its mass is 3.3. With the band's anisotropy, the coupling adds to the polaron's mass, to first order, as α = 3.70 would in a round band. The bands' mixing, which is left out, would make the polaron heavier. By direction and band, the masses run from about 0.78 to 3.7 or more, so one mass stands for them only roughly. So heavy a carrier, with so short a length, may really be a small polaron, which this model doesn't describe. The band is no ellipsoid, and by a rough estimate its warping could change the polaron's mass by over a fifth. So the polaron's mass counts as no value.", "Holes, at the zone-boundary point k = (0, 0.5, 0): the conductivity mass is 2.6, and α uses ⟨√m⟩² = 2.4, over 2 bands. Summed over the polar modes, α is 3.86, and with a mean phonon of 69 meV the length √(ħ/2mω) is 4.8 Å. The polaron is bound by 282 meV, and its mass is 7.1. With the band's anisotropy, the coupling adds to the polaron's mass, to first order, as α = 4.29 would in a round band. The bands' mixing, which is left out, would make the polaron heavier. By direction and band, the masses run from about 1.4 to 10 or more, so one mass stands for them only roughly. So heavy a carrier, with so short a length, may really be a small polaron, which this model doesn't describe.", "Each band within 0.12 eV of an edge is calculated out to 0.4 Å⁻¹ from it, and interpolated smoothly between the calculated directions. The conductivity mass is from the carriers' mean squared speed in those bands, by Boltzmann's weights. Their kT is set to two fifths of the phonons' energy, so that a parabolic band's current would be carried at that energy.", "For the coupling and the range of masses, a band is taken as a parabola in each direction, which understates α and the polaron's mass where it flattens further out. Where it doesn't reach the phonons' energy, the parabola is fitted where it comes nearest to that, and is rough. In the coupling, a split-off band counts by its Boltzmann factor at 300 K, or is left out if it's over 0.04 eV away and flat in some direction. A polaron's mass is the conductivity mass times the factor that Feynman's whole solution gives for the ellipsoid that best fits its band.", "The remaining notes are on the crystal's structure and ground state.", "The crystal lies 37 meV per atom above another structure of this formula, one built by analogy with a form of NiSeO₃, in space group C2/c."]}, "run_times": {"this_property": ["r²SCAN DFPT Γ-point phonons, permittivity and Born charges with their ground state (20 atoms, 54 k-points, further k-points of its own for the field's response): 34 s on 16 vCPUs (AMD EPYC).", "r²SCAN single point with band energies, 2 runs (20 atoms, 54 k-points, bands at 56 k-points): 10 to 11 s each on 16 vCPUs (AMD EPYC).", "Together these used 15 vCPU-minutes."]}}